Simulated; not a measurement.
{"formula": "Ce3CrN6", "space_group": "Cmc2_1", "property": "spin–orbit splittings at the band edges", "method": {"name": "r²SCAN with spin–orbit coupling", "program": "dft", "known_error": "In our tests on 11 semiconductors with no atom heavier than tellurium, r²SCAN's split-off energies were typically 5% under the measured ones (in Carrier and Wei, arXiv:cond-mat/0403409), while its gaps are usually too narrow, and its spin splittings have had only one test against measurement (Sakano et al., arXiv:1205.3005)."}, "notes": ["The bands, and so the gap, were made self-consistent with spin–orbit coupling, with no atom moved.", "Coordinates of k are in the reciprocal axes of the conventional cell.", "The remaining notes are on the crystal's structure and ground state.", "The gap in r²SCAN is typically 20 to 30% too narrow, by our tests."], "structure": {"cell": {"a": 9.1, "b": 11.562, "c": 5.462}, "sites": [["Ce", "4a", 0, 0.1046, 0], ["Ce", "8b", 0.1992, 0.3942, 0.0241], ["Cr", "4a", 0, 0.3047, 0.5791], ["N", "4a", 0, 0.2914, 0.2591], ["N", "4a", 0, 0.4427, 0.6923], ["N", "8b", 0.1469, 0.2416, 0.7279], ["N", "8b", 0.1599, 0.0083, 0.269]], "relaxed_in": "r²SCAN", "starting_structure": "a calculated one from the Alexandria database"}, "values": {"r²SCAN_gap_without_the_coupling_eV": 1.44, "r²SCAN_gap_with_the_coupling_eV": 1.35, "valence_top_at": "near k = (0.67, 0, 0)", "conduction_bottom_at": "near k = (0, 0.5, 0)", "valence_spin_splitting_meV": 13, "conduction_spin_splitting_meV": 29}, "ground_state": {"method": "r²SCAN", "program": "dft", "energy_above_hull_meV_per_atom": 0, "magnetic_order": "none"}, "notes_on_the_results": {"notes": ["Without the coupling, neither edge is a threefold level that lies clear of the other bands, so no split-off energy is given.", "Spins at the valence edge: the band's two branches lie 13 meV apart, with their spins along [0 1 0]. The edge is a valley away from the k-points at which time reversal makes them meet, so it has no linear coefficient.", "Spins at the conduction edge: the band's two branches lie 29 meV apart, with their spins along [1 0 0]. The edge is a valley away from the k-points at which time reversal makes them meet, so it has no linear coefficient. Of such points the band comes nearest to the edge at the zone-boundary point k = (0, 1, 0), 20 meV higher, near which its branches part by 2αk, with α of 0.07 eV Å along [0 1 0], under 0.05 along [1 0 0], and next to nothing at right angles to both."]}, "run_times": {"this_property": ["r²SCAN+SOC single point with band energies (20 atoms, 45 k-points, with a search for the band edges over many further k-points): 3.3 min on 16 vCPUs (Intel Xeon)."]}}